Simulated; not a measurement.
{"step": "SiI2* → SiI* + I*", "covered_by": "Si*, 24 in the cell, or 15.6 a nm²", "face": "NbSi₂(10-12)", "about": "Part of a network of reactions for the thermal atomic layer deposition of NbSi2 on itself. The slab was cut from the crystal at rev-vdW-DF2's lattice (a = 4.810, c = 6.607 Å), and is 7.6 Å thick, with its lowest 52% of atoms held and Si outermost. In rev-vdW-DF2 it had the lowest surface energy, by only 1 to 3%, of 24 endings of 6 low-index faces that aren't polar, each in its smallest cell, at chemical potentials midway between those of the film's equilibria with its two neighbouring solids. In rev-vdW-DF2's tests of this slab with Cl, CO and an adatom, a finer k-mesh than the energies' moved an energy of adsorption by up to 0.006 eV (0.5%), a wider cell (where the site was the same) by 0.01 eV (1.0%), and more held layers by 0.03 eV (2.5%), where the percentages are of those energies' mean size.", "method": "Plane-wave PAW DFT in our DFT code. rev-vdW-DF2 made the structures and vibrations, from starts that learned potentials proposed, and r²SCAN+rVV10, optB88-vdW and RPBE are single points on those structures. optB88-vdW is close kin to rev-vdW-DF2, so their agreement shows little. RPBE has no dispersion, so it binds large fragments too weakly, to the slab and to each other. A star marks what is adsorbed. Energies are electronic, with no zero-point energy unless they say so. PET-MAD ran with D3 dispersion. The slab is Nb27Si60, with its lowest 45 atoms held, in a cell of 1.53 nm² by 27.5 Å, with a dipole correction. Its k-mesh is 2×2 shifted for structures and 3×3 shifted for energies, which are extrapolated from a Gaussian smearing of 0.2 eV. Each energy had a search for lower electronic states. rev-vdW-DF2's also tested for a magnet, and the other methods have spin only where it found one. In a bond or a structure the slab's atoms are marked (s) and the layer's (l), and z is from the slab's highest atom under the layer alone. Atoms count as bonded within 1.22 times the sum of their covalent radii plus 0.1 Å, and hollows of different stacking aren't told apart. Wavenumbers are with the slab held still, so by the reduced mass the stretch of a bond to one of its atoms is too low, by up to about half where that atom is much the lighter. The layer is held still too, so the stretch of a heavy atom's bond to one of its light atoms can be several times too low. The layer serves as the surface. Its atoms stay near their places in the lowest arrangement found in which all touch the slab, and none of the slab's moves by over about 1.8 Å. Each energy is taken against that layer alone. Whatever the equation names is added to the whole layer. Whether such a layer would form, or last at a process's temperature, isn't tested here. Each reactant and product is at its lowest found, in a cell of its own with the whole layer.", "the_layer_alone_in_rev-vdW-DF2": {"copies_by_their_bonds": {"Si to 1 Nb and 1 Si": 9, "Si to 1 Si": 5, "Si to 1 Nb and 3 Si": 3, "Si to 2 Nb and 1 Si": 2, "Si to 2 Nb and 2 Si": 2, "Si to 2 Nb and 4 Si": 1, "Si to 1 Nb and 2 Si": 1, "Si to 2 Si": 1}, "contacts_of_bonding_length_between_copies": {"Si–Si": 39}, "it_rebuilds_the_face": "It moves atoms of the slab by up to about 0.9 Å."}, "search": "The learned potential PET-MAD began 18 scans and 40 guesses with the bonds half made, and refined the lowest. DFT tried 1 of its lowest paths, and a lower one may exist. Moves between sites are taken to be faster than the step.", "known_errors": ["Against 15 barriers of small molecules on Ru, Rh, Ir and NiAl, derived from measurements (three are those of functionals that match molecular beams, one of them RPBE), the mean absolute error was 0.41 eV (46% of the mean size) in rev-vdW-DF2, 0.50 (55%) in r²SCAN+rVV10, 0.35 (39%) in optB88-vdW and 0.16 (18%) in RPBE. On average rev-vdW-DF2 put the 7 from the gas 0.56 eV (77%) too low, the 5 splittings on the surface 0.29 eV (31%) too low and the 3 recombinations 0.28 eV (22%) too high. In rev-vdW-DF2, 29 differences between them of over 0.2 eV (0.87 on average) were 58% off, and 86% had the right sign. So rev-vdW-DF2 missed our pass mark (0.2 eV and 25%, with differences under 50% off and 85% right in sign). RPBE met it. Trends between faces are barely tested. No measured case had a halogen, a precursor or a large ligand, or was on Mo or a silicide.", "That check is of clean faces. Among spectators only two values were checked, water's binding among O on Ru and CO's barrier to burning among O on Rh (with 0.44 of a layer, against the measured 0.5), and the mean absolute error was 0.18 eV (20% of the mean size) in rev-vdW-DF2, 0.33 (37%) in r²SCAN+rVV10, 0.18 (21%) in optB88-vdW and 0.27 (30%) in RPBE. These are too few for a pass.", "A lower arrangement may exist. A fragment that is no step's reactant has seldom had such a start.", "Of 161 random states and tops on covered faces, a search twice as long from another seed found one lower by over 0.1 eV for 29 (18%), by 1.12 eV at most, and only a higher one for 25. It found one for 1 of the 2 that had none.", "In 14 random cases with no spin in the narrower cells, VASP's r²SCAN+rVV10 gave the saddles' heights over their two ends within 0.008 eV of this program's on average (1.0% of their mean size), and 0.04 eV at worst."], "outcome": "The top is a saddle that was converged on DFT's forces, with a negative curvature along its mode. DFT relaxations from its two sides gave the structures before and after it. Those could stop at 0.05 eV/Å, so either may be a shelf and no true minimum.", "top_above_the_reactants_eV": {"covered": {"rev-vdW-DF2": 0.1, "r²SCAN+rVV10": 0.11, "optB88-vdW": 0.09, "RPBE": 0.07, "range": "0.04 eV, of values near zero (0.02 eV without RPBE)"}}, "top_above_the_free_molecule_eV": {"covered": {"rev-vdW-DF2": -2.47, "r²SCAN+rVV10": -2.78, "optB88-vdW": -2.84, "RPBE": -1.34, "range": "1.50 eV, 64% of their mean size (0.37 eV without RPBE)", "signs": "agree"}, "clean": {"rev-vdW-DF2": -2.35, "r²SCAN+rVV10": -2.6, "optB88-vdW": -2.26, "RPBE": -1.41}}, "top_above_the_products_eV": {"covered": {"rev-vdW-DF2": 0.56, "r²SCAN+rVV10": 0.7, "optB88-vdW": 0.56, "RPBE": 0.62, "range": "0.14 eV, 23% of their mean size (0.14 eV without RPBE)"}, "clean": {"rev-vdW-DF2": 1.02, "r²SCAN+rVV10": 1.15, "optB88-vdW": 0.96, "RPBE": 0.99}}, "reaction_energy_eV": {"covered": {"rev-vdW-DF2": -0.46, "r²SCAN+rVV10": -0.59, "optB88-vdW": -0.47, "RPBE": -0.55, "range": "0.13 eV, 25% of their mean size (0.13 eV without RPBE)", "signs": "agree"}}, "rise_of_the_top_from_the_clean_face_eV": {"rev-vdW-DF2": -0.11, "r²SCAN+rVV10": -0.18, "optB88-vdW": -0.58, "RPBE": 0.06, "range": "0.64 eV, 275% of their mean size (0.47 eV without RPBE)", "signs": "differ, but only by RPBE's"}, "rates": {"about": "By transition-state theory, at kT/h over the highest in free energy of the top and the two sides, with no tunnelling, diffusion or count of equivalent paths. Where two fragments meet, a constant is per site, and is to be multiplied by both coverages. The adsorbate's atoms vibrate harmonically on a rigid slab, with imaginary modes and those under 50 cm⁻¹ raised to that, which understates the entropy of what is loosely bound. They leave out the layer's own vibrations and the entropy of its arrangements.", "°C": [200, 300, 400], "forward": {"rev-vdW-DF2_zero_point_change_to_the_top_eV": -0.01, "rev-vdW-DF2_prefactor_over_the_top_at_300_°C_per_s": "4.7e+12", "log10_rate_constant_per_s": {"rev-vdW-DF2": [11.8, 11.9, 12.1], "r²SCAN+rVV10": [11.6, 11.8, 12.0], "optB88-vdW": [11.8, 12.0, 12.1], "RPBE": [12.1, 12.2, 12.3], "range": [0.5, 0.4, 0.3], "range_without_RPBE": [0.2, 0.2, 0.1]}}, "backward": {"rev-vdW-DF2_zero_point_change_to_the_top_eV": -0.01, "rev-vdW-DF2_prefactor_over_the_top_at_300_°C_per_s": "5.1e+12", "log10_rate_constant_per_s": {"rev-vdW-DF2": [6.9, 7.9, 8.7], "r²SCAN+rVV10": [5.3, 6.6, 7.5], "optB88-vdW": [6.8, 7.9, 8.6], "RPBE": [6.2, 7.4, 8.2], "range": [1.6, 1.3, 1.2], "range_without_RPBE": [1.6, 1.3, 1.2]}}, "from_the_gas": {"about": "Of an ideal gas that is trapped at every collision, and then either leaves or takes this step, on 15 sites a nm².", "collisions_per_site_and_s_at_10_Pa": [4800.0, 4400.0, 4000.0], "log10_chance_per_collision": {"rev-vdW-DF2": [0.0, 0.0, 0.0], "r²SCAN+rVV10": [0.0, 0.0, 0.0], "optB88-vdW": [0.0, 0.0, 0.0], "RPBE": [0.0, 0.0, 0.0], "range": [0.0, 0.0, 0.0], "range_without_RPBE": [0.0, 0.0, 0.0]}}}, "in_rev-vdW-DF2": {"apart": {"SiI2*": "I to 1 Si; Si to 2 Si", "I*": "I to 1 Si", "SiI*": "Si to 3 Si"}, "along_the_path": {"before": {"eV_against_the_top_on_the_structures_mesh": -0.09, "parting_I1–Si2_Å": 2.66, "bonded": "I to 1 Si; Si to 2 Si"}, "top": {"eV_against_the_top_on_the_structures_mesh": 0.0, "parting_I1–Si2_Å": 3.08, "bonded": "I to 1 Si; Si to 2 Si"}, "after": {"eV_against_the_top_on_the_structures_mesh": -0.51, "parting_I1–Si2_Å": 4.66, "bonded": "I to 1 Si; Si to 3 Si"}}, "at_the_top": {"bonds_to_the_slab_Å": {"I1–Si(l)": [2.64], "Si2–Si(l)": [2.41, 2.42]}, "own_bonds_Å": {"I1–Si2": 3.08, "Si2–I3": 2.5}, "bader_charge_e": -0.38, "bader_charges_e": {"I1": -0.36, "Si2": 0.41, "I3": -0.43}, "work_function_eV": {"the_layer_alone": 4.73, "with_it": 4.86}, "wavenumbers_cm-1": "110i 29 33 44 55 83 118 317 350", "structure_Å": "I1 0.00 0.00 4.70; Si2 0.94 -2.59 3.31; I3 1.80 -3.39 5.52; Si(l) -1.00 1.20 2.57; Si(l) -1.33 -2.96 2.58; Si(l) 2.68 -1.70 1.89"}}, "doubts": ["Some of these results are doubtful; see the notes after them."], "notes_on_the_results": {"doubts": ["SiI2* moves distant atoms of the slab or the layer by up to 1.21 Å, so its energy may include a change of the face itself.", "In rev-vdW-DF2 2 of 4 starts of SiI2* didn't stay as they were. The lowest of those moved an atom of the surface by 2.1 Å, 0.35 eV below the given state, which may be short-lived.", "I* moves distant atoms of the slab or the layer by up to 0.69 Å, so its energy may include a change of the face itself.", "In rev-vdW-DF2 1 of 4 starts of I* didn't stay as they were. The lowest of those moved an atom of the surface by 1.9 Å, 0.10 eV above the given state.", "SiI* moves distant atoms of the slab or the layer by up to 1.23 Å, so its energy may include a change of the face itself.", "In rev-vdW-DF2 1 of 5 starts of SiI* didn't stay as they were. The lowest of those moved an atom of the surface by 1.7 Å, 0.50 eV below the given state, which may be short-lived.", "SiI* on the clean face has a pose 0.26 eV lower in rev-vdW-DF2 that counts as broken, though its Si–I distance is only 3.29 Å, so its energy depends on where a bond is taken to end.", "In rev-vdW-DF2 1 of 3 starts of SiI* on the clean face didn't stay as they were. The lowest of those became I* + Si*, 0.26 eV below the given state, which may be short-lived.", "The top moves distant atoms of the slab or the layer by up to 1.22 Å, so its energy may include a change of the face itself.", "The layer itself may not last. In rev-vdW-DF2 a structure of it in which a copy rose out of contact with the slab lay 0.68 eV lower, and was set aside."]}, "run_times": ["a search for a fragment's layers with the learned potential PET-MAD (120 atoms): 4,608 s on 16 vCPUs (AMD EPYC).", "anneals by molecular dynamics, and relaxations with a learned potential, and not DFT (111 atoms): 106 s on one shared H100.", "relaxations with a learned potential, and not DFT (111 atoms): 2 s on one shared H100.", "rev-vdW-DF2 relaxation of a slab in our DFT code, 8 runs (111 atoms): 88 to 199 s each on 16 vCPUs (AMD EPYC).", "rev-vdW-DF2 single point on a slab in our DFT code, with a search for lower electronic states, 4 runs (111 to 114 atoms): 32 to 660 s each on 16 vCPUs (AMD EPYC, Intel Xeon).", "a search for a fragment's poses with the learned potential PET-MAD (114 atoms): 853 s on 16 vCPUs (Intel Xeon).", "a search for a step's saddles with the learned potential PET-MAD (114 atoms): 1,164 s on 16 vCPUs (Intel Xeon).", "rev-vdW-DF2 search for a saddle and its ends in our DFT code, with the learned potential PET-MAD choosing the steps (114 atoms): 404 s on 16 vCPUs (AMD EPYC).", "r²SCAN+rVV10 single point on a slab in our DFT code, with a search for lower electronic states, 2 runs (111 to 114 atoms): 362 to 578 s each on 16 vCPUs (Intel Xeon).", "optB88-vdW single point on a slab in our DFT code, with a search for lower electronic states, 2 runs (111 to 114 atoms): 52 to 296 s each on 16 vCPUs (Intel Xeon).", "RPBE single point on a slab in our DFT code, with a search for lower electronic states, 2 runs (111 to 114 atoms): 99 to 129 s each on 16 vCPUs (Intel Xeon).", "rev-vdW-DF2 force constants of an adsorbate by finite differences in our DFT code (114 atoms): 364 s on 16 vCPUs (Intel Xeon)."]}